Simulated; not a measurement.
{"material": "amorphous Sb₁₆Te₆₉Se₁₅", "family": "infrared chalcogenide glasses", "design": {"base": "Te", "second": "Se", "second_percent": 15, "third": "Sb", "third_percent": 16, "fourth": null, "fourth_percent": 0}, "nominal_atomic_percent": {"Sb": 16.0, "Se": 15.0, "Te": 69.0}, "method": "A learned potential (a NEP) made 4 melts of about 100 atoms at 1400 K. The DFT code then cooled them on r²SCAN+rVV10's own forces, from 1200 to 300 K at 14 K/ps under 0.3 GPa, at Γ, with large-core PAW datasets, a cutoff of 300 eV, a smearing of 0.15 eV, steps of 10 fs and a loose convergence of the electrons. It then relaxed the atoms and the volume at 0 K, with its usual datasets. The load was chosen to bring six trial glasses near their measured densities when a learned potential cooled them. So fast a quench leaves more disorder than a real glass has, and the composition may really crystallise or unmix. The DFT code calculated the cells in r²SCAN+rVV10 at Γ, without spin. A cell counts as relaxed if no force is over 0.15 eV/Å. A learned potential proposes how the ions follow a strain or a field, and directions in which it slides are pinned. That can leave one cell's modulus a fifth too high. The moduli are Voigt's averages, an upper bound. Neighbours are counted within 0.4 Å of the sum of their covalent radii but not across four-membered rings, and their means are over the atoms. The mean bond length averages each kind of bond's median. The formation energy is from the elements' crystals, in the same build and at the same cutoff but on their own k-meshes, with no correction. The electrons' responses are plain r²SCAN's. ε∞ and the Born charges are by perturbation theory, on a shifted 2×2×2 mesh. The spectrum is the DFT code's, of independent electrons on a 2×2×2 mesh, with the empty bands raised by HSE06's shift. Tauc's line is fitted where α is 100,000 to 400,000 per cm. The index is at 1550 nm, from that spectrum alone. The index leaves out the defects' absorption, below the Tauc gap or under 0.25 eV in r²SCAN. From that cut up to the foot of the range of Tauc's fit, or to 0.2 eV above the cut if that is higher, ε₂ is capped by a curve of Tauc's form, (1 − cut/E)², which is scaled to meet the spectrum there, so that ε₂ falls to zero with no step. That shape is a choice. The index's standard error holds the cut and the cap still. A nearly gapless cell's index can be a fifth from the others'. In plain r²SCAN the mean gap of the cells is 0.62 eV at Γ, but 0.40 eV on the spectrum's mesh, so a gap at Γ can overstate a cell's band gap.", "check_against_measurements": "None of these values has been checked against measurements.", "density_g_per_cm3": {"mean": 5.546, "standard_error": 0.024, "cells": 4}, "youngs_modulus_gpa": null, "refractive_index": {"mean": 4.252, "standard_error": 0.064, "cells": 4}, "static_dielectric_constant": {"mean": 30.783, "standard_error": 0.524, "cells": 3}, "tauc_gap_ev": {"mean": 0.812, "standard_error": 0.021, "cells": 4}, "mean_coordination": {"mean": 2.36, "standard_error": 0.035, "cells": 4}, "mean_bond_length_angstrom": {"mean": 2.783, "standard_error": 0.006, "cells": 4}, "formation_energy_ev_per_atom": {"mean": 0.04, "standard_error": 0.004, "cells": 4}, "reuss_lower_bound_on_youngs_modulus_gpa": null, "neighbours": {"Sb": {"Sb": {"number": 0.031, "median_distance_angstrom": 2.883}, "Se": {"number": 1.203, "median_distance_angstrom": 2.613}, "Te": {"number": 1.922, "median_distance_angstrom": 2.879}}, "Se": {"Sb": {"number": 1.283, "median_distance_angstrom": 2.613}, "Se": {"number": 0.033, "median_distance_angstrom": 2.371}, "Te": {"number": 0.733, "median_distance_angstrom": 2.626}}, "Te": {"Sb": {"number": 0.446, "median_distance_angstrom": 2.879}, "Se": {"number": 0.159, "median_distance_angstrom": 2.626}, "Te": {"number": 1.638, "median_distance_angstrom": 2.821}}}, "spectrum": {"note": "Near and below the gap it includes the defect states that so fast a quench leaves. There one cell's transition can dominate, and so coarse a mesh can exaggerate it.", "photon_energy_ev": [0.3, 0.8, 1.3, 1.8, 2.3, 2.8, 3.3, 3.8], "epsilon_2": [0.0, 1.578, 7.209, 15.253, 18.81, 18.745, 15.805, 12.436]}, "each_cells_hse06_gap_between_levels_at_gamma_ev": [0.644, 1.252, 1.096, 0.511], "hse06_shift_of_the_spectrum_ev": 0.323, "each_cells_refractive_index": [4.263, 4.165, 4.151, 4.424], "notes_on_the_results": {"why_null": "Values of youngs_modulus_gpa and reuss_lower_bound_on_youngs_modulus_gpa that aren't known to be sound are left out.", "remarks": ["Cell 4 gave no response to a field. Its gap in r²SCAN is under 0.25 eV, at Γ or on a 2×2×2 mesh, which is too narrow for a response to a field.", "HSE06's highest filled and lowest empty levels at Γ may be a defect's.", "HSE06's shift is how much further apart it puts the six levels on each side of the gap, on average, than r²SCAN does.", "Tauc's line is fitted to the cells' mean r²SCAN spectrum of independent electrons, raised by HSE06's shift, where α is 100,000 to 400,000 cm⁻¹.", "The cells that have a spectrum have a mean density of 5.546 g/cm³.", "The index depends on the place and the shape of its cut. With a linear ramp from 0.2 eV below the cut to 0.2 eV above it, in place of the cap, it would be 4.272."]}, "run_times": ["melt and quench on a learned NEP in LAMMPS, and an anneal on PET-MAD-S 1.6, of which only 4 hot melts are used here, 6 runs (100 atoms): 621 to 1,002 s each on 4 vCPUs (AMD EPYC, Intel Xeon).", "r²SCAN+rVV10 dynamics in the DFT code, for one of a quench's four stages, 16 runs (100 atoms): 177 to 266 s each on one H100.", "r²SCAN+rVV10 relaxation, 4 runs (100 atoms): 152 to 673 s each on 8 vCPUs (AMD EPYC, Intel Xeon).", "r²SCAN optical spectrum and HSE06 levels in the DFT code, 4 runs (100 atoms): 152 to 396 s each on 16 vCPUs (AMD EPYC, Intel Xeon).", "r²SCAN+rVV10 elastic constants in the DFT code, with the ions' moves proposed by the learned potential PET-MAD-S 1.6, 4 runs (100 atoms): 272 to 382 s each on 16 vCPUs (AMD EPYC, Intel Xeon).", "r²SCAN response to a field in the DFT code, 3 runs (100 atoms): 36 to 44 s each on one H100.", "r²SCAN+rVV10 force constants in the DFT code, along moves proposed by the learned potential PET-MAD-S 1.6, 3 runs (100 atoms): 195 to 240 s each on 16 vCPUs (AMD EPYC, Intel Xeon)."]}